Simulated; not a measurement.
{"formula": "TiPd3Pt6", "space_group": "P2_1/m", "property": "Bader charges", "method": {"name": "r²SCAN, with Bader's analysis of the density", "program": "our DFT code", "known_error": "In our tests on over 100 crystals, our DFT code's and VASP's mean charges of an element differed by 0.01 e in the median, and by about 0.3 e at most, in perchlorates, where our DFT code's match a calculation with all the electrons."}, "notes": ["Sites are numbered by element in the order of the structure's list, and are given only where an element's atoms differ by 0.05 e or more.", "A Bader charge is not an oxidation state: in a salt it's usually smaller, and in an alloy it also counts how the atoms share the space.", "Our own script averages the atoms' charges, and gives any maximum of the density on a bond between two like atoms of a non-metal or metalloid to those atoms.", "Electrons between the atoms, as in an electride, count as an atom's unless the density has a maximum there.", "The values leave out spin–orbit coupling."], "values": {"mean_charges_e": {"Ti": 1.67, "Pd": 0.09, "Pt": -0.33}, "charges_of_unlike_sites_e": {"Pt1": -0.52, "Pt2": -0.25, "Pt3": -0.15, "Pt4": -0.49, "Pt5": -0.28, "Pt6": -0.25}, "mean_basin_volumes_Å3": {"Ti": 8.5, "Pd": 14.3, "Pt": 16.7}}, "structure": {"cell": {"a": 8.772, "b": 3.902, "c": 8.849, "beta": 90.45}, "sites": [["Ti", "2e", 0.0609, 0.25, 0.3819], ["Pd", "2e", 0.2501, 0.25, 0.9915], ["Pd", "2e", 0.4502, 0.25, 0.5999], ["Pd", "2e", 0.651, 0.25, 0.2063], ["Pt", "2e", 0.1363, 0.25, 0.6861], ["Pt", "2e", 0.3471, 0.25, 0.3004], ["Pt", "2e", 0.5521, 0.25, 0.9026], ["Pt", "2e", 0.7638, 0.25, 0.5024], ["Pt", "2e", 0.8494, 0.25, 0.7981], ["Pt", "2e", 0.9514, 0.25, 0.1043]], "relaxed_in": "r²SCAN", "starting_structure": "a calculated one from the Alexandria database"}, "ground_state": {"method": "r²SCAN", "program": "our DFT code", "energy_above_hull_meV_per_atom": 25, "magnetic_order": "none"}, "run_times": {"this_property": ["Our DFT code, r²SCAN single point with Bader charges (20 atoms, 288 k-points): 36 s on 16 vCPUs (Intel Xeon)."]}}